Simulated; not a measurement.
{"formula": "Na4OsH6", "space_group": "R-3c", "property": "lattice thermal conductivity", "of": {"temperature_K": 300}, "method": {"name": "the phonons' Boltzmann equation with three-phonon, four-phonon and isotope scattering, and wave-like tunnelling between branches, on forces from r²SCAN", "program": "The DFT code, and phono3py 4.13, with our own scripts for the force constants, the four-phonon rates and the isotopes' scattering", "known_error": "In our test of r²SCAN near 300 K on 44 crystals that are bonded in three dimensions, it lay typically 13% above single crystals' measured values and 50% above polycrystals', and one in ten was off by a factor of 2. None of those was a metal or a magnet, or held hydrogen. Our first tests had four-phonon rates from the quartic constants alone. With this record's method, on r²SCAN's or r²SCAN+rVV10's forces from the DFT code, 68 crystals' conductivities near 300 K lay a median of 12% above their measured values, and missed them by a factor of 1.3 on average. Most of those have no molecular ion."}, "notes": ["The crystal is taken as perfectly ordered, and any mixing of its elements on one kind of site, as in a solid solution, would usually lower the conductivity, and greatly if their masses differ widely.", "The conductivity is a mean over directions, for the perfect lattice as it is at 0 K, whether or not that survives to this temperature.", "The force constants were fitted to the forces in 64 randomly displaced supercells, with Born charges found by perturbation theory with r²SCAN.", "The strongest bonds set the cubic forces' share, which says little of a loosely held atom.", "The carriers' medians are weighted by the heat that each mode carries, and that of the free path needn't be the product of the other two. These medians follow whichever modes still carry the heat, so more scattering can raise them.", "Branches are counted from the lowest at each wavevector.", "The phonons' mesh has 375 wavevectors, and a listed mode's share of the heat is that of all its equivalent wavevectors together. The modes nearest Γ also stand for the longer waves that the mesh misses, so their shares, and those of the lowest frequencies, depend on the mesh. The four-phonon rates are sampled at random, so the lifetime and share of a mode that is scattered mostly that way can be far off.", "Tunnelling between branches is in the conductivity, and is left out of the shares of the heat and of the medians.", "Hydrogen's zero-point motion is large, and its effect on the force constants is left out. In our test, r²SCAN gave LiH 1.5 times its measured conductivity, and NaH 3 times a pressed pellet's.", "An element's sites are numbered in the order in which the structure lists them.", "Wavevectors q are in the reciprocal axes of the conventional cell.", "The values leave out spin–orbit coupling.", "The remaining notes are on the crystal's structure and ground state.", "The gap in r²SCAN is typically 20 to 30% too narrow, by our tests.", "With spin–orbit coupling a gap in r²SCAN is usually too narrow, so it needn't be nearer the real one than the gap without."], "values": {"conductivity_W_per_m_K": 2.8, "conductivity_by_axis_W_per_m_K": {"a": 2.5, "b": 2.5, "c": 3.4}, "isotopically_pure_conductivity_W_per_m_K": 2.9, "conductivity_in_100_nm_grains_W_per_m_K": 2.2, "conductivity_by_axis_within_one_100_nm_grain_W_per_m_K": {"a": 2.0, "b": 2.0, "c": 2.7}, "frequency_below_which_heat_is_carried_in_100_nm_grains_cm-1": {"50%": 54, "90%": 120}, "percent_of_heat_by_the_lowest_three_branches_in_100_nm_grains": 75, "lattice_thermal_diffusivity_mm2_per_s": 1.4, "isochoric_heat_capacity_MJ_per_m3_K": 1.99, "heat_carriers": {"median_free_path_nm": 21, "median_speed_km_per_s": 2.4, "median_lifetime_ps": 8.2, "percent_of_heat_capacity_that_carries_half_the_heat": 1.4}, "frequency_below_which_heat_is_carried_cm-1": {"50%": 46, "90%": 102}, "percent_of_heat_by_frequency_cm-1": {"0 to 40": 42, "40 to 60": 26, "60 to 80": 16, "80 to 100": 6, "100 to 120": 2, "120 to 140": 2, "140 to 160": 1, "160 to 180": 2, "over 180": 3}, "percent_of_heat_by_branch": {"1": 26, "2": 29, "3": 26, "4": 3, "5": 2, "6": 3, "7 to 66": 12}, "modes_that_carry_the_most_heat": [{"branch": 3, "at": "q = (1/5, 0, 0)", "equivalent_wavevectors": 6, "frequency_cm-1": 33, "speed_km_per_s": 3.8, "lifetime_ps": 19, "percent_of_heat": 4.9}, {"branch": 2, "at": "q = (0, 1/5, 1/5)", "equivalent_wavevectors": 6, "frequency_cm-1": 29, "speed_km_per_s": 3.5, "lifetime_ps": 22, "percent_of_heat": 4.0}, {"branch": 2, "at": "q = (1/5, 0, 0)", "equivalent_wavevectors": 6, "frequency_cm-1": 22, "speed_km_per_s": 2.6, "lifetime_ps": 27, "percent_of_heat": 3.3}, {"branch": 3, "at": "q = (1/5, 0, 1/5)", "equivalent_wavevectors": 6, "frequency_cm-1": 33, "speed_km_per_s": 3.5, "lifetime_ps": 19, "percent_of_heat": 3.3}, {"branch": 2, "at": "q = (1/5, 0, 1/5)", "equivalent_wavevectors": 6, "frequency_cm-1": 30, "speed_km_per_s": 3.8, "lifetime_ps": 15, "percent_of_heat": 3.0}, {"branch": 1, "at": "q = (0, 1/5, 1/5)", "equivalent_wavevectors": 6, "frequency_cm-1": 21, "speed_km_per_s": 2.3, "lifetime_ps": 34, "percent_of_heat": 2.7}, {"branch": 1, "at": "q = (1/5, 1/5, 1/5)", "equivalent_wavevectors": 12, "frequency_cm-1": 34, "speed_km_per_s": 2.9, "lifetime_ps": 12, "percent_of_heat": 2.4}, {"branch": 3, "at": "q = (0, 0, 1/5)", "equivalent_wavevectors": 2, "frequency_cm-1": 27, "speed_km_per_s": 4.4, "lifetime_ps": 27, "percent_of_heat": 2.2}], "heat_capacity_weighted_anharmonic_linewidth_percent_of_frequency": 3.4, "cubic_forces_at_classical_thermal_displacements_percent_of_harmonic": 24, "four_phonon_percent_of_heat_carrying_phonons_scattering": 17, "tunnelling_percent_of_conductivity": 7}, "structure": {"cell": {"a": 9.082, "c": 11.374}, "sites": [["Na", "6a", 0, 0, 0.25], ["Na", "18e", 0.3815, 0, 0.25], ["Os", "6b", 0, 0, 0], ["H", "36f", 0.0306, 0.1702, 0.4124]], "relaxed_in": "r²SCAN", "starting_structure": "a guess, made by putting other elements into another crystal's structure, and relaxing or resizing it with learned potentials"}, "ground_state": {"method": "r²SCAN", "program": "dft", "energy_above_hull_meV_per_atom": 0, "magnetic_order": "none"}, "notes_on_the_results": {"notes": ["The isotopes' scattering is by Tamura's formula, with each atom's density of modes from our own sum over 15,151 wavevectors, in place of phono3py's widths.", "The four-phonon rates are our own sum of the golden rule. Beside the quartic constants, their amplitude has the cubic ones in second order, which cancel much of the quartic term where stiff bonds swing.", "Resonances, which the three-phonon rates already count, are subtracted from the four-phonon ones, and a rate that then falls below zero is set to zero.", "The conductivity would be 21% higher without four-phonon scattering, and unchanged in the relaxation-time approximation.", "Our own correction for the longest sound waves, which phono3py's mesh samples poorly, gives 12% of the conductivity.", "The grains' walls are taken to scatter every phonon. The conductivity in grains includes 0.20 W/(m K) of tunnelling, which was calculated again with the walls' scattering added to the modes' widths. The values by axis within one grain include tunnelling.", "Tunnelling isn't calculated again for the mean values without four-phonon scattering and with one isotope of each element, but is held at 0.20 W/(m K).", "By the fitted force constants, the lowest optical mode at Γ is 77 cm⁻¹, with 98% of its kinetic energy on Na (57% on Na1 and 42% on Na2); and the lowest mode of the waves that double the cell, at q = (0, 1/2, 1), is 40 cm⁻¹, with 74% of its kinetic energy on Os and 24% on Na (18% on Na2). Under 40 cm⁻¹ the fit can be off by tens of cm⁻¹, and can hide a weak instability. A mode can be low because its atoms are heavy, so these shares needn't show which atom is held most loosely.", "A separate calculation of its harmonic spectrum, by frozen waves, found no imaginary mode at its own wavevectors."]}, "run_times": {"this_property": ["Drawing of randomly displaced supercells: 2 s on 4 vCPUs (Intel Xeon).", "r²SCAN single point, 68 runs: from 5 s (110 atoms, 4 k-points) to 47 s (110 atoms, 12 k-points) on 16 vCPUs, summing to 18 min.", "r²SCAN DFPT permittivity and Born charges with their ground state (22 atoms, 54 k-points, further k-points of its own for the field's response): 18 s on 16 vCPUs (Intel Xeon).", "phono3py and our own script, phonon Boltzmann transport with three-phonon scattering and randomly sampled four-phonon processes, after a fit of force constants to given forces (22 atoms, 375 three-phonon q-points): 16 min on 16 vCPUs (AMD EPYC).", "Together these used 9.1 vCPU-hours."]}}